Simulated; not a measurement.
{"formula": "Hf(SeO3)2", "space_group": "R3", "property": "one free layer's structure and bands, and the energy to peel it off the crystal", "method": {"name": "r²SCAN+rVV10, with HSE06 for the gap that is marked so", "program": "dft", "known_error": "In our tests its exfoliation energies lay within the wide scatter of measurements for three crystals and 35% under the one measurement for a fourth, the gaps of 11 monolayers were on average a fifth narrower than tunnelling spectra give on a substrate (which itself narrows them), and the ionisation energies of three dichalcogenides were within 0.15 eV of the usual values on a substrate, so that with the narrow gaps their affinities came out 0.4 to 0.6 eV too large, while wide-gap BN's ionisation energy was 1.5 eV too small. Those tests were all without HSE06."}, "notes": ["The layer's other figures leave out spin–orbit coupling.", "The shortest contact between the crystal's layers is Se–O.", "The layer was relaxed with about 14 Å of vacuum between its images, keeping its symmetry, and wasn't tested for distortions or unstable vibrations. Its cell is converged to about 0.3% by its stress, with any steps made between relaxations in fixed cells.", "The space group and the ground state are the bulk crystal's, as are the sizes of the errors in the later notes, though their warnings about the method hold for the layer too.", "The remaining notes are on the crystal's structure and ground state.", "The gap in r²SCAN+rVV10 is typically 20 to 30% too narrow, by our tests."], "caution": "Some of these results are doubtful; see the notes after them.", "values": {"exfoliation_energy_meV_per_Å2": 15.5, "exfoliation_energy_meV_per_atom": 38, "layer_band_gap_eV": 4.74, "layer_gap_is_direct": false, "layer_least_direct_gap_eV": 4.94, "layer_valence_top_at": "Γ", "layer_conduction_bottom_at": "K", "layer_band_gap_hse06_eV": 5.77, "layer_band_gap_with_spin_orbit_eV": 4.58, "layer_ionisation_energy_eV": 6.23, "layer_electron_affinity_eV": 1.49, "layer_magnetic_order": "none", "layer_thickness_between_outermost_nuclei_Å": 3.98, "layer_strain_when_freed_percent": -0.3, "layer_spacing_in_the_crystal_Å": 6.19, "shortest_contact_between_layers_Å": 3.38}, "structure": {"free_layer": {"layer_group_in_its_standard_setting": "p312", "cell": {"a": 5.032, "b": 5.032, "gamma": 120.0}, "columns": ["element", "x", "y", "height_Å"], "atoms": [["Hf", 0.0, 0.0, 0.0], ["Se", 0.3333, 0.6667, -1.989], ["Se", 0.3333, 0.6667, 1.989], ["O", 0.0475, 0.6995, -1.259], ["O", 0.3005, 0.348, -1.259], ["O", 0.652, 0.9525, -1.259], ["O", 0.0475, 0.348, 1.259], ["O", 0.3005, 0.9525, 1.259], ["O", 0.652, 0.6995, 1.259]], "relaxed_in": "r²SCAN+rVV10"}, "bulk_crystal": {"cell": {"a": 5.049, "c": 18.579}, "sites": [["Hf", "3a", 0, 0, 0], ["Se", "3a", 0, 0, 0.2266], ["Se", "3a", 0, 0, 0.4408], ["O", "9b", 0.048, 0.6998, 0.9327], ["O", "9b", 0.0491, 0.3477, 0.0679]], "relaxed_in": "r²SCAN+rVV10", "starting_structure": "a calculated one from the Alexandria database"}}, "ground_state": {"method": "r²SCAN+rVV10", "program": "dft", "energy_above_hull_meV_per_atom": 45, "magnetic_order": "none"}, "notes_on_the_results": {"notes": ["Where the edges lie is less sure than the gap, since other valleys may come close.", "In HSE06, by the DFT code, at the same positions and without spin–orbit coupling, the layer's gap is 5.77 eV, indirect by 0.26 eV. The crystal's gap in HSE06 is 5.23 eV.", "In the DFT code's r²SCAN+rVV10, the layer's gap is 4.58 eV with spin–orbit coupling and 4.74 eV without.", "The remaining notes are on the crystal's structure and ground state.", "The crystal lies 45 meV per atom above another structure of this formula, one built by analogy with a form of TiSe₂O₆, in space group P2_1/c."]}, "run_times": {"this_property": ["r²SCAN+rVV10 single point, 5 runs (9 atoms): from 7 s (25 k-points, cell with vacuum) to 12 s (5×5×5 k-mesh) on 4 vCPUs (AMD EPYC), summing to 48 s.", "r²SCAN+rVV10 relaxation in a fixed cell, 3 runs (9 atoms, 25 k-points, cell with vacuum): from 10 s to 15 s (both of those: 5 steps) on 4 vCPUs (AMD EPYC), summing to 35 s.", "r²SCAN+rVV10 single point with band energies, 4 runs (9 atoms, 25 k-points, cell with vacuum): from 15 s (bands at 37 k-points) to 19 s (bands at 30 k-points) on 4 vCPUs (AMD EPYC), summing to 66 s.", "r²SCAN+rVV10 single point with band energies, 2 runs (9 atoms, 25 k-points, bands at 63 k-points, cell with vacuum): 12 to 14 s each on 16 vCPUs (AMD EPYC).", "HSE06 single point with band energies, 2 runs (9 atoms, bands at 3 k-points): 16 s (49 k-points) and 18 s (16 k-points, cell with vacuum) on 16 vCPUs (AMD EPYC).", "r²SCAN+rVV10+SOC single point with band energies, 2 runs (9 atoms, 32 k-points, cell with vacuum): 11 s (with a search for the band edges over many further k-points) and 13 s (bands at 9 k-points) on 16 vCPUs (AMD EPYC).", "Together these used 32 vCPU-minutes."]}}